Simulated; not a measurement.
{"material": "amorphous SiO₂/largely crystalline HfO₂ with an oxide layer of 75% Ho and 25% Nb", "family": "dipole layers between amorphous silica and largely crystalline hafnia", "design": {"dopant": "Nb", "codopant": "Ho", "share": 75}, "added_cations_1e14_per_cm2": {"Ho": 5.44, "Nb": 1.81}, "method": "Learned potentials made this structure. NEP89 quenched the two films, and PET-MAD relaxed them, and then, with every mass set to 25 u, melted the middle of the stack at 5000 K, held it at 3200 K for 4.5 ps, cooled it to 1400 K in 9 ps and then to 100 K, and relaxed it. r²SCAN in our DFT code at 500 eV (PAW, Γ point, dipole correction) then relaxed it for up to 12 steps, towards 0.12 eV/Å. Atoms tagged 0 stayed where the potentials put them, and those tagged 2 moved as one body. The undoped stacks' and crystalline oxides' values were calculated beforehand in our DFT code, with the same PAW files. A threshold shift is the vacuum step of a blank, which is the same stack with a layer of HfO₂, less this stack's. The learned potential is poor for open 4f shells, so it melted Y in place of Ho, and only the DFT relaxation tells the two apart. There Ho is trivalent, with its 4f electrons held in the core, so their levels are left out of the gap.", "check_against_measurements": "This method missed its check: for six elements, differences between mean shifts were 0.32 V off, where 0.25 was allowed and predicting no change gives 0.44. That supports a large change's direction, and not its size. The other quantities are unchecked. No measured shift was compared for Ho. No measured shift was compared for Nb.", "limits": "There is no silicon channel, gate metal or fixed charge, and the layer was put at the interface by hand. The potentials have no explicit long-range electrostatics. PET-MAD's energies favour large dipoles more than r²SCAN's do, so it probably exaggerates differences between layers. The slab's free faces can set its gap. The melt's height is fixed by an assumed volume for each oxide, which the added thickness mostly repeats.", "note": "This is one small glass. Its step scatters from glass to glass by 0.6 to 1.2 V, depending on the layer, so only the mean of many is a prediction. A state's shares are as our DFT code divides it among the atoms, and another division would give other shares.", "caution": "Some of these results are doubtful; see the notes after them.", "zero_of_the_shifts": "The blank only adds HfO₂ to HfO₂, which should shift nothing, yet its vacuum step lies 0.26 ± 0.05 V from that of the stack with no layer, for an unknown cause. So the zero of these shifts is unsure by about that much, and those from the blank were mostly more negative than the measured ones.", "threshold_shift_of_all_cells_V": {"mean": -0.393, "standard_error": 0.077, "cells": 127, "mean_from_the_stack_with_no_layer": -0.137}, "r2SCAN": {"vacuum_step_hafnia_less_silica_eV": -1.63, "slab_gap_eV": 3.403, "highest_filled_state_shares": {"Si": 0.01, "O": 0.95, "Hf": 0.02, "Ho": 0.01, "Nb": 0.01}, "lowest_empty_state_shares": {"Si": 0.01, "O": 0.32, "Hf": 0.03, "Ho": 0.03, "Nb": 0.61}, "threshold_shift_V": 0.025, "largest_force_left_eV_per_angstrom": 0.085, "dopants": {"Ho": {"effective_coordination_number": 5.17, "oxygen_bond_angstrom": 2.23, "share_of_its_oxygens_on_Si": 0.38, "share_of_its_oxygens_on_Hf": 0.5}, "Nb": {"effective_coordination_number": 4.16, "oxygen_bond_angstrom": 1.914, "share_of_its_oxygens_on_Si": 0.3, "share_of_its_oxygens_on_Hf": 0.7}}, "Si_O_Si_bridges": 42, "oxygens_on_one_Si": 12, "O_O_bonds": 0}, "structure_from_the_learned_potentials": {"cell_angstrom": [10.5, 10.5, 29.0], "elements": "Si Si O O Si O O Si O Si Si Si O O O O Si Si O O O O Si O O O O O Si O Si O O O O O Si O Si O Si O O O O O O O O O Si O Si Si Si Si O Si O O O O O Si Si O O O O O O Si O Hf O Hf O O O O O O O O O Hf O Hf Hf O O O O O O Hf Hf O Hf Hf O O O O O O Hf Hf O Hf Hf Hf O O Hf O Hf O O Hf O Hf O O Hf Hf O Hf O O O O O O Hf O O O O Hf O Hf O O O O O O O O O O Ho Nb Ho Ho O Ho O Nb O O O Ho Ho O", "tags": "0110000100011010001011010101101001010110101110000001011100011110110101012221211111212112122112121111211222211121222122222222121122211122112211111111111111111111111111", "positions_angstrom": [[4.136, 7.156, 6.27], [7.163, 9.9, 12.078], [7.642, 3.346, 11.081], [8.192, 3.64, 8.588], [0.783, 10.255, 5.922], [3.46, 0.611, 8.954], [5.888, 6.121, 8.488], [4.708, 7.929, 11.891], [10.328, 5.417, 7.867], [1.398, 2.364, 6.415], [1.23, 7.497, 5.841], [5.236, 6.893, 14.789], [8.443, 9.032, 11.548], [1.045, 3.868, 5.991], [3.737, 4.59, 11.061], [9.166, 0.664, 8.787], [3.33, 0.616, 7.346], [4.938, 7.411, 8.885], [5.216, 6.937, 13.111], [4.761, 0.127, 6.807], [5.671, 5.262, 14.85], [7.206, 2.301, 18.232], [5.347, 4.935, 7.466], [5.59, 2.537, 12.544], [4.253, 4.158, 8.376], [5.742, 9.142, 11.786], [7.31, 9.97, 7.023], [1.419, 6.351, 9.71], [9.756, 8.125, 11.231], [4.71, 5.647, 6.151], [8.868, 3.738, 10.089], [0.608, 2.029, 7.796], [0.932, 1.259, 5.286], [1.022, 0.516, 9.852], [3.703, 7.352, 7.829], [5.349, 2.559, 10.022], [5.804, 9.42, 7.091], [2.663, 2.608, 10.187], [9.336, 6.635, 13.989], [8.168, 1.87, 6.641], [10.463, 1.48, 9.16], [9.794, 10.191, 6.518], [7.396, 2.968, 14.611], [7.057, 0.776, 11.207], [2.734, 0.223, 11.625], [0.265, 6.257, 5.398], [1.03, 7.616, 7.47], [5.348, 8.243, 6.023], [2.071, 10.156, 6.94], [5.714, 8.797, 8.595], [7.937, 3.423, 7.015], [10.068, 2.608, 10.216], [8.584, 0.428, 7.265], [2.516, 0.976, 10.199], [4.044, 3.53, 9.874], [2.005, 9.395, 12.307], [6.418, 3.913, 6.838], [10.377, 4.962, 6.304], [2.784, 7.264, 5.413], [4.626, 7.237, 10.446], [0.665, 8.91, 11.538], [9.681, 4.984, 10.625], [8.131, 5.545, 14.228], [0.256, 6.779, 8.635], [6.44, 2.276, 11.202], [9.782, 6.903, 12.383], [2.973, 2.084, 6.717], [9.738, 7.659, 9.639], [0.846, 8.879, 5.071], [3.174, 8.269, 12.251], [8.918, 4.305, 6.06], [7.184, 4.515, 15.059], [3.66, 0.449, 23.865], [10.28, 7.447, 22.402], [6.146, 2.198, 22.102], [6.176, 4.122, 18.489], [6.144, 5.697, 22.109], [4.409, 7.474, 20.128], [4.773, 0.541, 20.218], [7.531, 3.993, 20.038], [6.57, 0.745, 16.368], [9.864, 9.212, 18.101], [0.895, 9.195, 22.109], [9.866, 5.788, 18.19], [0.893, 5.698, 22.115], [0.505, 7.495, 18.26], [1.661, 0.072, 16.705], [2.367, 2.198, 23.494], [0.734, 0.34, 18.559], [8.909, 3.946, 23.87], [8.87, 2.203, 21.906], [6.15, 7.777, 15.747], [10.012, 0.382, 20.305], [3.623, 2.204, 21.91], [4.579, 9.457, 18.137], [10.28, 3.947, 22.399], [0.759, 4.188, 18.427], [10.042, 7.479, 20.196], [8.571, 5.836, 19.801], [8.568, 2.155, 19.849], [6.145, 9.196, 22.106], [7.267, 4.194, 16.636], [10.066, 3.843, 20.065], [3.621, 9.195, 21.913], [3.658, 3.947, 23.868], [8.867, 5.696, 21.913], [2.366, 5.696, 23.498], [3.499, 9.39, 19.828], [9.161, 0.913, 15.621], [8.555, 9.233, 19.748], [2.366, 9.196, 23.497], [6.033, 0.478, 18.326], [8.909, 0.45, 23.86], [8.907, 7.447, 23.872], [7.615, 9.196, 23.494], [7.45, 7.594, 20.049], [10.283, 0.448, 22.393], [6.468, 3.946, 23.919], [3.618, 5.696, 21.912], [7.617, 2.198, 23.49], [3.658, 7.446, 23.867], [5.033, 0.448, 22.395], [6.47, 0.449, 23.92], [1.218, 3.946, 23.926], [3.515, 5.563, 19.768], [7.615, 5.696, 23.497], [9.985, 3.488, 16.727], [3.333, 2.235, 19.758], [1.22, 0.448, 23.92], [1.217, 7.449, 23.929], [6.467, 7.448, 23.922], [7.408, 0.443, 19.947], [7.254, 9.293, 18.004], [9.549, 1.536, 18.185], [5.029, 3.947, 22.394], [8.869, 9.193, 21.911], [4.819, 3.899, 20.199], [1.826, 8.861, 18.907], [0.895, 2.199, 22.106], [5.03, 7.445, 22.396], [2.231, 0.551, 19.972], [2.596, 9.257, 15.586], [7.156, 5.834, 18.4], [2.032, 4.481, 16.4], [4.071, 2.861, 14.744], [0.128, 5.827, 14.598], [4.644, 5.508, 18.132], [1.848, 6.019, 18.74], [1.692, 9.55, 13.88], [7.134, 10.208, 13.666], [3.951, 0.13, 15.318], [3.653, 7.144, 15.222], [1.228, 5.15, 11.31], [1.884, 5.884, 15.25], [7.948, 9.502, 15.744], [5.882, 7.539, 18.231], [2.425, 5.288, 13.501], [2.954, 2.001, 16.345], [1.679, 2.274, 18.204], [8.571, 2.344, 16.55], [4.477, 2.138, 18.031], [1.405, 7.521, 16.314], [9.072, 7.991, 14.742], [4.388, 4.284, 13.174], [5.7, 1.336, 14.458], [2.27, 3.938, 19.94]]}, "structure_after_r2SCAN": {"cell_angstrom": [10.5, 10.5, 29.0], "elements": "Si Si O O Si O O Si O Si Si Si O O O O Si Si O O O O Si O O O O O Si O Si O O O O O Si O Si O Si O O O O O O O O O Si O Si Si Si Si O Si O O O O O Si Si O O O O O O Si O Hf O Hf O O O O O O O O O Hf O Hf Hf O O O O O O Hf Hf O Hf Hf O O O O O O Hf Hf O Hf Hf Hf O O Hf O Hf O O Hf O Hf O O Hf Hf O Hf O O O O O O Hf O O O O Hf O Hf O O O O O O O O O O Ho Nb Ho Ho O Ho O Nb O O O Ho Ho O", "tags": "0110000100011010001011010101101001010110101110000001011100011110110101012221211111212112122112121111211222211121222122222222121122211122112211111111111111111111111111", "positions_angstrom": [[4.136, 7.156, 6.27], [7.213, 10.042, 11.956], [7.628, 3.511, 11.046], [8.192, 3.64, 8.588], [0.783, 10.255, 5.922], [3.46, 0.611, 8.954], [5.888, 6.121, 8.488], [4.771, 8.093, 11.803], [10.328, 5.417, 7.867], [1.398, 2.364, 6.415], [1.23, 7.497, 5.841], [5.339, 7.116, 14.677], [8.507, 9.185, 11.455], [1.045, 3.868, 5.991], [3.735, 4.626, 11.004], [9.166, 0.664, 8.787], [3.33, 0.616, 7.346], [4.938, 7.411, 8.885], [5.343, 7.15, 13.017], [4.761, 0.127, 6.807], [5.743, 5.486, 14.738], [7.211, 2.57, 18.024], [5.347, 4.935, 7.466], [5.562, 2.678, 12.409], [4.253, 4.158, 8.376], [5.799, 9.296, 11.597], [7.31, 9.97, 7.023], [1.447, 6.39, 9.69], [9.807, 8.249, 11.154], [4.71, 5.647, 6.151], [8.894, 3.8, 10.07], [0.608, 2.029, 7.796], [0.932, 1.259, 5.286], [1.019, 0.556, 9.85], [3.703, 7.352, 7.829], [5.363, 2.583, 9.93], [5.804, 9.42, 7.091], [2.648, 2.66, 10.122], [9.42, 6.841, 13.885], [8.168, 1.87, 6.641], [10.446, 1.502, 9.161], [9.794, 10.191, 6.518], [7.408, 3.213, 14.346], [7.139, 0.932, 11.114], [2.75, 0.36, 11.619], [0.265, 6.257, 5.398], [1.03, 7.616, 7.47], [5.348, 8.243, 6.023], [2.071, 10.156, 6.94], [5.714, 8.797, 8.595], [7.937, 3.423, 7.015], [10.036, 2.621, 10.218], [8.584, 0.428, 7.265], [2.51, 1.035, 10.17], [4.044, 3.542, 9.849], [2.046, 9.511, 12.262], [6.418, 3.913, 6.838], [10.377, 4.962, 6.304], [2.784, 7.264, 5.413], [4.638, 7.26, 10.443], [0.726, 9.006, 11.477], [9.757, 5.023, 10.582], [8.2, 5.773, 14.073], [0.256, 6.779, 8.635], [6.462, 2.398, 11.112], [9.807, 7.037, 12.282], [2.973, 2.084, 6.717], [9.761, 7.719, 9.59], [0.846, 8.879, 5.071], [3.252, 8.43, 12.195], [8.918, 4.305, 6.06], [7.251, 4.735, 14.861], [3.72, 0.741, 23.567], [10.34, 7.738, 22.104], [6.206, 2.489, 21.804], [6.246, 4.419, 18.229], [6.204, 5.988, 21.811], [4.477, 7.764, 19.834], [4.826, 0.81, 19.921], [7.588, 4.3, 19.768], [6.708, 1.041, 16.149], [9.889, 9.485, 17.791], [0.954, 9.487, 21.812], [9.922, 6.059, 17.899], [0.952, 5.989, 21.817], [0.542, 7.773, 17.979], [1.742, 0.341, 16.484], [2.427, 2.49, 23.196], [0.782, 0.612, 18.296], [8.968, 4.238, 23.572], [8.929, 2.494, 21.608], [6.255, 8.018, 15.612], [10.063, 0.663, 20.022], [3.682, 2.496, 21.612], [4.587, 9.723, 17.815], [10.339, 4.239, 22.101], [0.822, 4.472, 18.153], [10.082, 7.772, 19.904], [8.626, 6.124, 19.505], [8.606, 2.438, 19.574], [6.204, 9.488, 21.808], [7.372, 4.385, 16.422], [10.118, 4.112, 19.778], [3.68, 9.487, 21.615], [3.718, 4.238, 23.57], [8.926, 5.988, 21.616], [2.426, 5.987, 23.2], [3.542, 9.664, 19.532], [9.218, 1.158, 15.312], [8.601, 9.518, 19.467], [2.426, 9.487, 23.199], [6.081, 0.756, 18.081], [8.968, 0.741, 23.562], [8.967, 7.738, 23.574], [7.675, 9.487, 23.196], [7.492, 7.875, 19.765], [10.343, 0.739, 22.095], [6.527, 4.237, 23.622], [3.677, 5.988, 21.614], [7.677, 2.49, 23.192], [3.717, 7.738, 23.569], [5.092, 0.739, 22.098], [6.529, 0.74, 23.622], [1.277, 4.237, 23.628], [3.572, 5.854, 19.476], [7.675, 5.987, 23.199], [10.031, 3.706, 16.474], [3.371, 2.509, 19.473], [1.28, 0.74, 23.622], [1.277, 7.741, 23.632], [6.527, 7.739, 23.624], [7.453, 0.716, 19.708], [7.285, 9.578, 17.762], [9.544, 1.742, 17.909], [5.089, 4.238, 22.096], [8.929, 9.485, 21.614], [4.871, 4.178, 19.907], [1.855, 9.144, 18.64], [0.955, 2.49, 21.808], [5.09, 7.736, 22.098], [2.287, 0.822, 19.704], [2.744, 9.482, 15.497], [7.23, 6.124, 18.088], [2.114, 4.713, 16.23], [4.143, 3.11, 14.579], [0.218, 6.03, 14.474], [4.708, 5.804, 17.854], [1.889, 6.327, 18.507], [1.753, 9.673, 13.83], [7.138, 10.354, 13.541], [4.032, 0.395, 15.124], [3.763, 7.364, 15.103], [1.307, 5.174, 11.26], [1.987, 6.121, 15.078], [8.048, 9.752, 15.556], [5.951, 7.82, 17.989], [2.532, 5.5, 13.354], [2.974, 2.246, 16.11], [1.685, 2.532, 17.956], [8.622, 2.554, 16.291], [4.482, 2.364, 17.741], [1.496, 7.761, 16.104], [9.172, 8.201, 14.636], [4.503, 4.497, 13.056], [5.742, 1.544, 14.293], [2.333, 4.223, 19.631]]}, "notes_on_the_results": {"known_limit": "Where our DFT code holds a lanthanide's 4f shell in the core, it uses pslibrary's PAW files with an added f projector. That projector was set by agreement with VASP, so a repeat in VASP isn't wholly independent. "}, "run_times": ["melt and quench of 2 cells with the learned potential PET-MAD, 64 runs (166 atoms): 2,017 to 4,886 s each on 4 vCPUs (AMD EPYC, Intel Xeon).", "r²SCAN relaxation in our DFT code, 128 runs (166 atoms): 128 to 1,450 s each on 16 vCPUs (AMD EPYC, Intel Xeon).", "HSE06 single point in our DFT code, 4 runs (166 atoms): 413 to 630 s each on 16 vCPUs (AMD EPYC)."]}